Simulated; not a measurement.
{"formula": "Mg2Co3Si", "space_group": "P6_3/mmc", "property": "orbital make-up of the electronic states", "method": {"name": "r²SCAN, with Löwdin's projections of the states", "program": "our DFT code", "known_error": "In our tests on 61 crystals, our DFT code and VASP agreed within 0.05 eV on a centre and 1 point on a share nine times in ten, but another choice of orbitals often changes a share by 10 to 60% of itself, and typically moves a centre by 0.1 eV, or by 0.3 for an early metal's d and 0.7 for a metal's p."}, "notes": ["Our DFT code projects the states on free atoms' orbitals, made orthogonal by Löwdin's method, and our own script averages over energy, so counts and shares are approximate.", "A shell's centre is the mean energy of the middle 80% of its filled states, over all its element's atoms, and its marks are the means around their 10% and 90% points. Its count includes its share of the bonds, so a formally empty shell has one too.", "Energies are from the Fermi level, and states are counted down to −12 eV, or −17 for Si 3p. A shell may have gaps between its marks, so its centre is a mean and needn't be a level. Weight in a distant band can pull a mark far out, and the centre too.", "Densities of states are of both spins, and are converged to about 5%, except beside narrow peaks and in dips. Those at the Fermi level are averaged over about 0.1 eV, so beside a steep edge they take in its tail.", "The rest of the states lies in shells that aren't named, such as most elements' outer s, or in no orbital, as between the atoms. Most metals' empty p shells aren't projected on, so their neighbours' counts and shares take in part of that weight.", "The remaining notes are on the crystal's structure and ground state.", "r²SCAN can give a metal moments that are too large, or that the real one lacks, and can choose the wrong order."], "values": {"filled_shells": {"Co 3d": {"electrons_per_atom": 7.9, "centre_eV": -2.62, "lower_mark_eV": -4.4, "upper_mark_eV": -0.9}, "Si 3p": {"electrons_per_atom": 3.6, "centre_eV": -4.11, "lower_mark_eV": -6.5, "upper_mark_eV": -1.0}}, "states_at_the_fermi_level_per_eV_per_atom": 0.62, "mean_states_per_eV_per_atom_in_ranges_from_the_fermi_level": {"−1.5 to 0 eV": 0.69, "−0.3 to 0 eV": 0.32, "0 to 0.3 eV": 0.73, "0 to 1.5 eV": 0.66}, "shares_at_the_fermi_level_percent": {"Co 3d": 80, "Si 3p": 9, "the rest": 11}, "states_at_the_fermi_level_per_eV_per_atom_of_its_element": {"Co 3d": 1.0, "Si 3p": 0.34}}, "structure": {"cell": {"a": 4.872, "c": 7.718}, "sites": [["Mg", "4f", "1/3", "2/3", 0.0643], ["Co", "6h", 0.8291, 0.6582, 0.25], ["Si", "2a", 0, 0, 0]], "relaxed_in": "r²SCAN", "starting_structure": "a calculated one from the Alexandria database"}, "ground_state": {"method": "r²SCAN", "program": "our DFT code", "energy_above_hull_meV_per_atom": 0, "magnetic_order": "antiferromagnetic"}, "notes_on_the_results": {"notes": ["Within 1.5 eV of the Fermi level the density of states, per eV and atom and averaged over about 0.1 eV, is highest (1.07) at −0.75 eV. Within 1.5 eV of the Fermi level it is lowest (0.27) at −0.20 eV."]}, "run_times": {"this_property": ["Our DFT code, r²SCAN single point with density of states (12 atoms, 405 k-points, 2,304-point k-mesh for the density of states, spin-polarised): 83 s on 16 vCPUs (Intel Xeon)."]}}